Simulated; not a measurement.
{"formula": "ThCu4Al8", "space_group": "I4/mmm", "property": "relaxed structure and formation energy", "method": {"name": "r²SCAN", "program": "our DFT code", "known_error": "On alloys and other crystals with few anions or none in our tests, it missed measured formation enthalpies by 0.05 eV per atom and volumes by 1.5% on average. Its competing phases and elements may have used one too. Put on one zero, their energies agreed within 0.13 meV per atom in nine of ten, but about one magnetic run in fifty ended in another state."}, "notes": ["A learned potential took the relaxation's first steps, and DFT finished it. No distortion of lower symmetry was looked for, except any that an order of spins or orbitals brings, so the crystal may be unstable against one.", "The values with spin–orbit coupling rest on a further run, with no atom moved. All the others leave it out. In our tests on ThN and ThTe, the coupling raised the formation energy by 0.01 eV per atom in our DFT code, but by 0.06 and 0.03 in VASP.", "The hull is built from a list of measured and predicted phases of these elements, in the same method. Most of those were relaxed by a learned potential and then loosely by DFT, which in a few left the potential's cell as it was.", "In our tests the cohesive energies of 22 transition metals missed by 0.4 eV per atom on average, and a compound carries its elements' errors in proportion.", "In our tests the cohesive energies of Th to Cm missed by up to 1 eV per atom.", "The states at the Fermi level are averaged over about 0.1 eV.", "A label such as Al1 counts that element's sites, in the structure's order.", "The formation energy is relative to fcc Th, fcc Cu and fcc Al.", "Our list of phases has no other structure of this formula, so none was compared.", "Thorium has no stable isotope, so this crystal is radioactive."], "values": {"formation_energy_eV_per_atom": -0.304, "energy_above_hull_meV_per_atom": 14, "cohesive_energy_eV_per_atom": 4.17, "band_gap_eV": 0.0, "states_at_fermi_level_per_eV_per_atom": 0.36, "unenhanced_sommerfeld_coefficient_mJ_per_K2_per_mol_of_atoms": 0.84, "density_g_per_cm3": 5.81, "volume_Å3_per_atom": 15.42, "magnetic_order": "none", "formation_energy_with_spin_orbit_eV_per_atom": -0.304, "band_gap_with_spin_orbit_eV": 0.0, "states_at_fermi_level_with_spin_orbit_per_eV_per_atom": 0.36, "dimensions_of_bonding": 3, "is_polar": false, "nearest_neighbours_Å": {"Cu–Cu": 2.56, "Cu–Al": 2.57, "Al–Al": 2.65, "Th–Al": 3.1}, "neighbours": {"Th": "12 Al (4 at 3.10 and 8 at 3.22 Å) and 8 Cu at 3.38 Å", "Cu": "2 Cu at 2.56 Å, 8 Al (4 at 2.57 and 4 at 2.71 Å) and 2 Th at 3.38 Å [icosahedron]", "Al1": "9 Al (1 at 2.65, 4 at 2.80 and 4 at 3.17 Å), 4 Cu at 2.71 Å and 1 Th at 3.10 Å", "Al2": "4 Cu at 2.57 Å, 6 Al (2 at 2.77 and 4 at 2.80 Å) and 2 Th at 3.22 Å [distorted icosahedron]"}, "lowest_mixture_of_other_formulas": [{"formula": "CuAl2", "space_group": "Fm-3m", "share_of_atoms": 0.548, "formation_energy_eV_per_atom": -0.211, "structure_is_from": "the Materials Project"}, {"formula": "ThCuAl3", "space_group": "I4mm", "share_of_atoms": 0.337, "formation_energy_eV_per_atom": -0.468, "structure_is_by_analogy": true}, {"formula": "ThCu6Al5", "space_group": "Fddd", "share_of_atoms": 0.115, "formation_energy_eV_per_atom": -0.39, "structure_is_by_analogy": true}], "energy_above_that_mixture_meV_per_atom": 14}, "structure": {"cell": {"a": 8.852, "c": 5.117}, "sites": [["Th", "2a", 0, 0, 0], ["Cu", "8f", 0.25, 0.25, 0.25], ["Al", "8i", 0.3504, 0, 0], ["Al", "8j", 0.2784, 0.5, 0]], "relaxed_in": "r²SCAN", "before_relaxation": {"source": "a calculated one from the Materials Project", "space_group": "I4/mmm", "cell": {"a": 8.849, "c": 5.111}, "sites": [["Th", "2a", 0, 0, 0], ["Cu", "8f", 0.25, 0.25, 0.25], ["Al", "8i", 0.3506, 0, 0], ["Al", "8j", 0.2783, 0.5, 0]]}}, "notes_on_the_results": {"notes": ["The relaxed crystal is itself among the listed phases, one from the Materials Project, and the Materials Project or the COD lists a sample in its space group.", "No lower state came from starting with parallel spins."]}, "run_times": {"relaxation_and_ground_state": ["Our DFT code, r²SCAN single point, 5 runs (13 atoms): from 10 s (45 k-points, spin-polarised) to 21 s (500 k-points) on 4 vCPUs (AMD EPYC), summing to 72 s.", "Our DFT code, r²SCAN relaxation, 2 runs (13 atoms): 8 s (500 k-points, 4 steps) and 9 s (180 k-points, 5 steps) on 16 vCPUs (AMD EPYC).", "Our DFT code, r²SCAN single point with band energies (13 atoms, 256 k-points, bands at 140 k-points): 13 s on 16 vCPUs (AMD EPYC).", "Our DFT code, r²SCAN single point with density of states (13 atoms, 6×6×6 k-mesh, 12×12×12 k-mesh for the density of states): 8 s on 16 vCPUs (AMD EPYC).", "Our DFT code, r²SCAN+SOC single point with density of states (13 atoms, 6×6×6 k-mesh, 12×12×12 k-mesh for the density of states): 35 s on 16 vCPUs (AMD EPYC).", "Together these used 24 vCPU-minutes."]}}